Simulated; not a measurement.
{"series": "Al adatoms on faces of Co", "what_changes": "the face", "about": "These values are gathered from the members' own records, and the series may have further members that aren't given here. A pair of members is compared in the methods that have both. The methods disagree on it if two put it in opposite orders, each by more than any stated margin, and it's otherwise too close to tell if one is within that margin. Signs are counted likewise. A percentage is null where the mean size is within the margin. Agreement between methods doesn't show that they're right.", "quantities": [{"quantity": "barrier for hopping, in the easiest direction, in eV", "methods_and_checks": ["Plane-wave PAW in the DFT code. Sites and paths were searched on a learned potential that was corrected to each member's first method, and were converged in every semilocal one, while any hybrid's values are single points. A barrier for hopping is the highest saddle on the lowest route that was found from the adatom's lowest site to a copy of it, less that site's energy. On flat faces, mostly of metals, r²SCAN+rVV10's barriers have a median error of 26% against 87 measurements, which misses our mark of 20%."], "members": [{"member": "Co(0001)", "RPBE": 0.038, "r²SCAN+rVV10": 0.152}, {"member": "Co(10-10)", "RPBE": 0.183, "r²SCAN+rVV10": 0.147}, {"member": "fcc Co(100)", "note": "Its own record lists a doubt.", "RPBE": 0.441, "r²SCAN+rVV10": 0.457}, {"member": "fcc Co(111)", "RPBE": 0.05, "r²SCAN+rVV10": 0.144}], "agreement": {"margin": 0.02, "r²SCAN+rVV10 against RPBE": {"on_each_member's_sign": {"agree": 4, "disagree": 0}, "on_each_pair's_order": {"agree": 3, "disagree": 0, "too_close_to_tell": 3}, "mean_difference": 0.047, "mean_absolute_difference_as_percent_of_the_mean_size": 36.5, "mean_absolute_difference_in_changes_between_members_as_percent_of_their_mean_size": 39.3}}}, {"quantity": "adsorption energy, in eV", "methods_and_checks": ["Plane-wave PAW in the DFT code. Sites and paths were searched on a learned potential that was corrected to each member's first method, and were converged in every semilocal one, while any hybrid's values are single points. An adsorption energy is from the clean slab and the free atom, and is negative where the atom binds. Against 26 measured adsorption energies of metal atoms, nearly all on metals, r²SCAN+rVV10's median error is 26% (0.53 eV; always guessing the measured median gives 15%), and it binds too strongly in 21. That misses our mark of 10%."], "members": [{"member": "Co(0001)", "RPBE": -3.124, "r²SCAN+rVV10": -3.92}, {"member": "Co(10-10)", "RPBE": -3.675, "r²SCAN+rVV10": -4.314}, {"member": "fcc Co(100)", "note": "Its own record lists a doubt.", "RPBE": -3.456, "r²SCAN+rVV10": -3.923}, {"member": "fcc Co(111)", "RPBE": -3.159, "r²SCAN+rVV10": -4.074}], "agreement": {"margin": 0.02, "r²SCAN+rVV10 against RPBE": {"on_each_member's_sign": {"agree": 4, "disagree": 0}, "on_each_pair's_order": {"agree": 4, "disagree": 1, "too_close_to_tell": 1}, "mean_difference": -0.704, "mean_absolute_difference_as_percent_of_the_mean_size": 21.0, "mean_absolute_difference_in_changes_between_members_as_percent_of_their_mean_size": 77.0}}}]}